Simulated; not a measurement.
{"subject": "Segregation of Ti to the coincidence interface of Cu(111) with Si-terminated 3C-SiC(111)", "series": ["Guests at the coincidence interface of Cu(111) with Si-terminated 3C-SiC(111), in which the guest changes", "Ti at the interfaces of Cu (fcc), in which the other material or the faces that meet changes"], "method": "Plane-wave PAW r²SCAN, at a cutoff of 450 eV, with no spin–orbit coupling, zero-point energy or entropy. The periodic cell has 163 sites and one guest for every 0.72 nm² of the interface, 9.1 Å from its images. Its size is fixed, and its second interface, whose atoms are held, is 14.4 Å away across the Cu. The learned potential PET-MAD proposed forms at the interface from 25 starts. r²SCAN relaxed 7 of those forms, mostly the likeliest to be lowest. The perfect crystal, in a cell of 108 sites, was searched likewise. The starts had the guest both on sites and in holes, and an atom that it replaces goes to the perfect crystal. A guest beside a vacancy wasn't tried, and a large one may lie lower there. Nor was it tried on the sites of the SiC or inside that, where it may lie lower. Relaxations ran to 0.015 eV/Å, looser than the program's default, on 6 k-points with a Gaussian smearing of 0.25 eV. Each energy is a single point on 34 k-points, at a smearing of 0.15 eV, with a search for lower electronic states, extrapolated to no smearing. In those the program solves a few k-points and interpolates to the rest, which isn't its default, and the search's trials take a coarser mesh. The other cells' meshes are about as dense. The other methods are such single points on r²SCAN's lowest structures, scaled to their own volume of Cu: PBEsol (390 eV, lengths × 0.9964) and RPBE (390 eV, lengths × 1.0269). Neighbours are an element's atoms up to 1.25 times as far as its nearest. A segregation energy is a form's energy less that of the guest's lowest form in the perfect crystal, so a negative one means that the interface binds it. Whether the guest would dissolve or precipitate isn't tested.", "known_errors": "In our tests on 6 cases at interfaces, twice the area moved the lowest segregation energy by 0.04 eV on average (8% of the mean size, and at most 0.11 eV), and the change in the work of separation by 0.07 eV on average (8% of the mean size, and at most 0.18 eV). Harder searches on other potentials found a form over 0.05 eV lower, in the bulk or at the interface, in none of 20 random cases, and on the faces in 4 of 20. None of those tests had a compound wire or SiO2. ", "lab_check": "Too few measurements could be compared to pass or fail our segregation energies at interfaces. Against the only one, a loosely measured enthalpy at Al's interface with Al₂O₃, r²SCAN bound the guest too weakly, by 57% of the measured size.", "clean_interface": {"method": "r²SCAN", "surface_cells_of_wire_and_partner": [13, 9], "angle_between_their_shortest_lattice_vectors_deg": 13.9, "wire_strain_percent": 0, "partner_principal_strains_percent": [-1.4, -1.4], "wire_thickness_A": 14.4, "partner_thickness_A": 10.3, "wire_atoms_in_a_full_layer": 13, "wire_atoms_added_at_the_interface": 0, "wires_outer_layers": [{"atoms": 13, "spacing_from_the_partners_first_layer_A": 2.2}], "pairs_across_the_interface": {"Cu-C": {"shortest_A": 2.81}, "Cu-Si": {"shortest_A": 2.33, "within_2.92_A": {"pairs_per_nm2": 26.4, "mean_A": 2.55}}}, "work_of_separation_J_m2": 3.3, "work_of_parting_one_layer_within_the_wire_J_m2": 2.95, "found_by": "learned potentials' searches over translations and the number of the wire's atoms, with the lowest forms relaxed in r²SCAN. The orientation and termination were chosen, and the interface was kept sharp."}, "in_the_perfect_crystal": [{"form": "in place of Cu", "r²SCAN": {"site_without_the_guest": {"neighbours": "12 Cu at a mean 2.53 Å", "Voronoi_volume_A3": 11.4}, "guest_to_neighbours_A": {"Cu": [2.57, 2.57, 2.57, 2.57, 2.57, 2.57, 2.57, 2.57, 2.57, 2.57, 2.57, 2.57]}, "guest_Voronoi_volume_A3": 12.0, "largest_move_of_the_host_A": 0.04, "guest_Bader_charge_e": 1.39, "guest_Hirshfeld_moment_muB": 0.0}, "PBEsol": {"guest_Hirshfeld_moment_muB": 0.0}, "RPBE": {"guest_Hirshfeld_moment_muB": 0.0}}], "at_the_interface": [{"form": "in place of Cu, 1.0 Å from the plane", "such_places_per_nm2": 4.17, "r²SCAN": {"site_without_the_guest": {"neighbours": "9 Cu at a mean 2.56 Å, 3 Si at a mean 2.78 Å and 1 C at a mean 2.81 Å", "Voronoi_volume_A3": 12.4}, "guest_off_that_site_A": 0.33, "guest_to_neighbours_A": {"C": [2.51], "Cu": [2.53, 2.53, 2.57, 2.6, 2.6, 2.66, 2.7, 2.7, 2.75], "Si": [2.64, 2.66, 2.76]}, "guest_Voronoi_volume_A3": 12.7, "largest_move_of_the_host_A": 0.29, "guest_Bader_charge_e": 1.39, "guest_Hirshfeld_moment_muB": 0.0, "segregation_energy_eV": -0.95}, "PBEsol": {"guest_Hirshfeld_moment_muB": 0.0}, "RPBE": {"guest_Hirshfeld_moment_muB": 0.0}}, {"form": "in place of Cu, 0.9 Å from the plane", "such_places_per_nm2": 4.17, "r²SCAN": {"site_without_the_guest": {"neighbours": "1 Si at a mean 2.38 Å, 9 Cu at a mean 2.53 Å and 3 C at a mean 3.47 Å", "Voronoi_volume_A3": 12.3}, "guest_off_that_site_A": 0.65, "guest_to_neighbours_A": {"Cu": [2.47, 2.51, 2.61, 2.61, 2.62, 2.64, 2.71, 2.74, 2.75], "C": [2.54], "Si": [2.56, 2.75, 2.83]}, "guest_Voronoi_volume_A3": 12.8, "largest_move_of_the_host_A": 0.55, "guest_Bader_charge_e": 1.38, "guest_Hirshfeld_moment_muB": 0.0, "segregation_energy_eV": -0.66}}, {"form": "in place of Cu, 0.9 Å from the plane (the roomiest site)", "such_places_per_nm2": 4.17, "r²SCAN": {"site_without_the_guest": {"neighbours": "9 Cu at a mean 2.54 Å, 3 Si at a mean 2.83 Å and 3 C at a mean 3.37 Å", "Voronoi_volume_A3": 12.4}, "guest_off_that_site_A": 0.68, "guest_to_neighbours_A": {"Cu": [2.49, 2.53, 2.55, 2.56, 2.64, 2.66, 2.67, 2.73, 2.79], "Si": [2.59, 2.66, 3.0], "C": [2.6]}, "guest_Voronoi_volume_A3": 12.9, "largest_move_of_the_host_A": 0.65, "guest_Bader_charge_e": 1.37, "guest_Hirshfeld_moment_muB": 0.0, "segregation_energy_eV": -0.41}}, {"form": "in place of Cu, 0.9 Å from the plane", "such_places_per_nm2": 4.17, "r²SCAN": {"site_without_the_guest": {"neighbours": "1 Si at a mean 2.39 Å, 9 Cu at a mean 2.53 Å and 4 C at a mean 3.61 Å", "Voronoi_volume_A3": 12.3}, "guest_off_that_site_A": 0.85, "guest_to_neighbours_A": {"Cu": [2.47, 2.51, 2.55, 2.62, 2.64, 2.67, 2.68, 2.69, 2.8], "Si": [2.56, 2.71, 2.92], "C": [2.57]}, "guest_Voronoi_volume_A3": 12.8, "largest_move_of_the_host_A": 0.76, "guest_Bader_charge_e": 1.37, "guest_Hirshfeld_moment_muB": 0.0, "segregation_energy_eV": -0.37}}, {"form": "in place of Cu, 3.2 Å from the plane", "such_places_per_nm2": 4.17, "r²SCAN": {"site_without_the_guest": {"neighbours": "12 Cu at a mean 2.54 Å", "Voronoi_volume_A3": 11.6}, "guest_to_neighbours_A": {"Cu": [2.55, 2.55, 2.56, 2.56, 2.57, 2.58, 2.6, 2.61, 2.63, 2.64, 2.64, 2.65]}, "guest_Voronoi_volume_A3": 12.3, "largest_move_of_the_host_A": 0.21, "guest_Bader_charge_e": 1.38, "guest_Hirshfeld_moment_muB": 0.0, "segregation_energy_eV": -0.13}}, {"form": "in place of Cu, 3.2 Å from the plane", "such_places_per_nm2": 1.39, "r²SCAN": {"site_without_the_guest": {"neighbours": "12 Cu at a mean 2.53 Å", "Voronoi_volume_A3": 11.5}, "guest_to_neighbours_A": {"Cu": [2.56, 2.56, 2.56, 2.57, 2.57, 2.57, 2.58, 2.58, 2.58, 2.59, 2.59, 2.59]}, "guest_Voronoi_volume_A3": 12.1, "largest_move_of_the_host_A": 0.06, "guest_Bader_charge_e": 1.38, "guest_Hirshfeld_moment_muB": 0.0, "segregation_energy_eV": -0.1}}, {"form": "in place of Cu, 3.2 Å from the plane (the tightest site)", "such_places_per_nm2": 4.17, "r²SCAN": {"site_without_the_guest": {"neighbours": "12 Cu at a mean 2.53 Å", "Voronoi_volume_A3": 11.4}, "guest_to_neighbours_A": {"Cu": [2.55, 2.55, 2.56, 2.57, 2.57, 2.57, 2.58, 2.58, 2.58, 2.58, 2.59, 2.61]}, "guest_Voronoi_volume_A3": 12.0, "largest_move_of_the_host_A": 0.12, "guest_Bader_charge_e": 1.37, "guest_Hirshfeld_moment_muB": 0.0, "segregation_energy_eV": -0.07}}], "lowest_form": {"segregation_energy_eV": {"r²SCAN": -0.95, "PBEsol": -0.9, "RPBE": -0.88}, "agreement": "The methods agree on the sign. In r²SCAN, PBEsol and RPBE the interface binds the guest. They span 0.07 eV, or 7% of the largest."}, "cohesion": {"method": "The cell is parted between its two materials by 13 Å of vacuum, with a dipole correction, and relaxed. The change in the work of separation is the guest's energy on the faces less that in its lowest form at the interface (Rice and Wang's measure), so a positive one strengthens it and a negative one embrittles it. This is ideal brittle parting, with no plasticity, and it matters only as far as the guest gathers there. r²SCAN relaxed 4 of the potential's forms on the faces. The two materials stay joined at the cell's second interface.", "lab_check": "This sort missed its lab check, of the sign of a guest's effect on adhesion. With the guest in the lowest form that counted on either face, r²SCAN (in some cases r²SCAN+rVV10) had the right sign in 12 of 13 cases where it lowers a measured adhesion, and in 6 of 11 where it raises one (3 of 11 before we found values on oxides' faces unsound, and stopped counting them). With the guest kept on the wire's face those were 9 of 13 and 9 of 11. Most of the measurements are loose, and a bare face can be far more reactive than a real one.", "doubts": ["Some of these results are doubtful; see the notes after them."], "with_the_guest_on_the_face_of_the_wire": {"form": "in place of Cu, 1.9 Å beneath the outermost plane of the face of Cu", "r²SCAN": {"site_without_the_guest": {"neighbours": "12 Cu at a mean 2.52 Å", "Voronoi_volume_A3": 11.4}, "guest_to_neighbours_A": {"Cu": [2.53, 2.53, 2.53, 2.56, 2.56, 2.56, 2.56, 2.57, 2.57, 2.63, 2.64, 2.64]}, "guest_Voronoi_volume_A3": 12.0, "largest_move_of_the_host_A": 0.14, "guest_Bader_charge_e": 1.39, "guest_Hirshfeld_moment_muB": 0.0, "change_in_work_function_eV": -0.04, "segregation_energy_eV": -0.2}, "PBEsol": {"guest_Hirshfeld_moment_muB": 0.0}, "RPBE": {"guest_Hirshfeld_moment_muB": 0.0}, "change_in_work_of_separation_eV_per_guest": {"r²SCAN": 0.75, "PBEsol": 0.71, "RPBE": 0.71}, "at_this_coverage": {"r²SCAN": {"J_m2": 0.17, "percent_of_the_clean_work": 5.1}}, "agreement": "The methods agree on the sign. In r²SCAN, PBEsol and RPBE it raises the work of this parting, which isn't the easiest. They span 0.04 eV, or 5% of the largest."}, "with_the_guest_on_the_face_of_the_other_material": {"form": "added, 1.8 Å beyond the outermost plane of the face of SiC", "r²SCAN": {"guest_to_neighbours_A": {"C": [2.39], "Si": [2.45, 2.48, 2.48]}, "largest_move_of_the_host_A": 0.05, "guest_Bader_charge_e": 1.03, "guest_Hirshfeld_moment_muB": 0.93, "change_in_work_function_eV": -1.51, "segregation_energy_eV": -0.31}, "PBEsol": {"guest_Hirshfeld_moment_muB": 0.44}, "RPBE": {"guest_Hirshfeld_moment_muB": 0.72}, "change_in_work_of_separation_eV_per_guest": {"r²SCAN": 0.64, "PBEsol": 0.56, "RPBE": 0.56}, "at_this_coverage": {"r²SCAN": {"J_m2": 0.14, "percent_of_the_clean_work": 4.3}}, "agreement": "The methods agree on the sign. In r²SCAN, PBEsol and RPBE it raises the work of separation of the interface. They span 0.08 eV, or 12% of the largest."}, "notes_on_the_results": {"doubts": ["In r²SCAN, PBEsol and RPBE, on the faces, the cell without the guest is magnetic, and the guest can change its moments.", "The clean Cu parts more easily within itself, so this isn't where the joint would break, and its own atoms may also gain by staying on the other face."]}}, "structure": {"about": "The lowest form at the interface, relaxed in r²SCAN, in Å, from the guest outwards. The interface is normal to z.", "cell": [[8.849, 2.189, 0.0], [-6.32, 6.568, 0.0], [0.0, 0.0, 24.691]], "atoms": "Ti 0.00 0.00 0.00; C 0.12 -0.07 2.51; Cu -1.34 -2.13 -0.27; Cu 2.52 -0.01 -0.26; Cu 1.27 -2.23 -0.22; Cu -1.29 2.25 -0.18; Cu 1.25 2.28 -0.16; Si -0.29 1.70 2.00; Cu -2.64 0.06 -0.23; Si -1.18 -1.33 1.98; Cu -0.05 -1.40 -2.30; Cu 1.19 0.80 -2.29; Cu -1.33 0.77 -2.28; Si 1.85 -0.59 1.96; Cu 2.46 -1.41 -2.33; Cu -0.08 2.96 -2.31; Cu -2.60 -1.39 -2.35; Si -3.22 0.91 1.98; C -1.97 2.13 2.66; C -2.83 -0.81 2.65; C 1.00 2.86 2.66; C -0.69 -3.00 2.65; Si 2.67 2.35 1.97; C 3.08 0.65 2.64; Si 0.98 -3.48 1.96; C 2.25 -2.28 2.64; Cu 3.80 -2.19 -0.32; Cu -3.82 2.18 -0.21; Cu 1.20 -3.60 -2.32; Cu 3.70 0.79 -2.36; Cu -1.33 -3.57 -2.35; Si 0.14 -0.08 4.49; Cu 2.43 2.99 -2.32; Cu -2.60 2.95 -2.33; Cu 1.16 -0.65 -4.38; Cu -3.89 0.77 -2.32; Cu -0.11 1.53 -4.38; Cu -1.36 -0.65 -4.39; Cu 4.99 0.05 -0.35; Si 4.76 0.17 1.97; Cu -5.18 0.03 -0.26; Si 3.94 -2.75 1.97; Cu -0.10 -2.84 -4.40; Cu 2.41 1.54 -4.40; Cu -2.64 1.52 -4.39; C -1.53 0.40 5.14; Si -1.96 2.12 4.54; Si -2.81 -0.81 4.53; C 1.41 1.13 5.13; Si 1.00 2.85 4.54; C 0.57 -1.77 5.14; Si -0.69 -3.00 4.54; Si 3.10 0.64 4.53; Si 2.26 -2.27 4.53; Cu 4.99 -1.41 -2.38; C -4.91 1.38 2.63; Cu 2.42 -2.85 -4.39; Cu 3.68 -0.66 -4.41; Cu -2.63 -2.84 -4.41; Cu 1.14 3.73 -4.38; Cu -1.37 3.71 -4.40; Cu -3.91 -0.66 -4.40; C 5.20 -1.53 2.63; C -0.69 3.33 5.16; C -2.38 -2.51 5.16; C 3.52 -1.06 5.15; Cu -0.14 0.09 -6.46; Cu 6.31 -2.12 -0.30; Cu -6.35 2.28 -0.22; Si -4.91 1.38 4.53; C -3.65 2.60 5.17; C -4.49 -0.33 5.16; Cu 2.38 0.09 -6.45; Cu 1.13 -2.09 -6.45; Cu -1.40 -2.09 -6.46; Cu 1.11 2.29 -6.45; Cu -5.17 1.53 -4.38; Cu -1.41 2.28 -6.45; Cu -2.68 0.09 -6.45; Si 5.21 -1.54 4.53; Si -1.52 0.40 7.05; Si 1.42 1.13 7.04; Si 0.58 -1.78 7.05; Si 6.90 -2.01 1.98; Cu 3.65 -2.10 -6.46; Si -0.69 3.32 7.06; C -0.26 1.62 7.66; Si -2.37 -2.52 7.05; C -1.11 -1.31 7.67; Cu -3.94 2.28 -6.45; C 1.85 -0.57 7.67; Si 3.53 -1.06 7.04; Cu 4.91 0.09 -6.46; Cu -5.20 0.10 -6.45; Si -3.64 2.59 7.06; Si -4.48 -0.33 7.05; C -3.21 0.88 7.67; C 2.69 2.35 7.67; C 1.00 -3.49 7.69; C -6.59 1.87 5.17; Cu 1.09 0.84 -8.51; Cu -0.17 -1.35 -8.52; Cu -1.45 0.84 -8.50; Cu 2.36 -1.35 -8.52; Cu -0.18 3.04 -8.50; Cu -2.71 -1.35 -8.51; C 4.79 0.16 7.67; C 3.95 -2.76 7.68; Cu 6.18 -2.09 -6.45; Cu 3.61 0.84 -8.51; Cu 1.08 -3.54 -8.53; Cu -1.44 -3.52 -8.52; Cu 2.34 3.04 -8.52; Cu -6.47 2.28 -6.46; Cu -2.71 3.02 -8.51; Cu -3.98 0.84 -8.52; Si -0.25 1.61 9.58; Si -1.09 -1.31 9.58; Si 1.86 -0.57 9.58; Si -6.58 1.86 7.06; Cu 4.88 -1.35 -8.52; Si -3.20 0.87 9.58; C 0.18 -0.09 10.15; Si 2.69 2.35 9.58; Si 1.01 -3.50 9.60; C 6.90 -2.03 7.68; C -1.94 2.09 10.15; C 1.01 2.83 10.15; C -2.78 -0.84 10.20; Cu 1.08 -0.60 -10.58; C -0.68 -3.02 10.21; Cu -0.22 1.59 -10.56; C 3.13 0.65 10.20; Cu -1.46 -0.60 -10.57; Si 4.80 0.15 9.56; C 2.27 -2.28 10.21; Si 3.96 -2.78 9.58; Cu 2.30 1.61 -10.57; Cu -0.21 -2.77 -10.60; Cu -2.76 1.56 -10.58; Cu 3.59 -0.61 -10.58; Cu 2.32 -2.81 -10.60; Cu -2.74 -2.77 -10.58; Cu 1.03 3.81 -10.57; Cu -4.03 -0.60 -10.58; C -4.88 1.37 10.21; C 5.21 -1.55 10.20; Cu 4.83 -2.81 -10.57; Cu -5.30 1.60 -10.60; Si 6.90 -2.04 9.58; Cu -0.16 0.14 12.10; Cu 1.08 -2.03 12.01; Cu -1.47 -2.07 12.02; Cu 2.35 0.24 12.07; Cu -2.74 0.04 12.07; Cu 0.98 2.43 12.10; Cu -1.57 2.26 12.10; Cu 3.49 -2.06 12.02; Cu -4.07 2.27 12.01; Cu 4.80 0.15 12.02; Cu -5.30 0.20 12.02; Cu 5.95 -2.02 12.07; Cu -6.62 2.39 12.01"}, "run_times": ["relaxations with the learned potential PET-MAD, which propose the guest's sites, 3 runs (108 to 163 atoms): 96 to 300 s each on 16 vCPUs (AMD EPYC).", "r²SCAN relaxation, 9 runs (108 to 163 atoms): 95 to 635 s each on 8 vCPUs (AMD EPYC, Intel Xeon).", "r²SCAN single point, with a search for lower electronic states, in the DFT code, 2 runs (108 atoms): 354 to 633 s each on 16 vCPUs (AMD EPYC).", "PBEsol stresses of the perfect crystal, for its lattice, in the DFT code (1 atoms): 4 s on 16 vCPUs (AMD EPYC).", "PBEsol single point, with a search for lower electronic states, in the DFT code, 2 runs (108 atoms): 428 to 590 s each on 8 vCPUs (AMD EPYC).", "RPBE stresses of the perfect crystal, for its lattice, in the DFT code (1 atoms): 5 s on 16 vCPUs (AMD EPYC).", "RPBE single point, with a search for lower electronic states, in the DFT code, 2 runs (108 atoms): 426 to 825 s each on 8 vCPUs (AMD EPYC).", "r²SCAN relaxation, 9 runs (163 to 164 atoms): 291 to 1,860 s each on 16 vCPUs (AMD EPYC, Intel Xeon).", "r²SCAN single point, with a search for lower electronic states, in the DFT code, 4 runs (163 atoms): 42 to 134 s each on one H200.", "r²SCAN single point, with a search for lower electronic states, in the DFT code, 8 runs (163 to 164 atoms): 420 to 6,496 s each on 32 vCPUs (AMD EPYC, Intel Xeon).", "PBEsol single point, with a search for lower electronic states, in the DFT code, 5 runs (163 atoms): 23 to 89 s each on one H200.", "RPBE single point, with a search for lower electronic states, in the DFT code, 5 runs (163 atoms): 25 to 121 s each on one H200.", "r²SCAN relaxation, 4 runs (163 atoms): 19 to 30 s each on one H200.", "r²SCAN relaxation (164 atoms): 36 s on one H100.", "r²SCAN single point, with a search for lower electronic states, in the DFT code (164 atoms): 149 s on one H100.", "PBEsol single point, with a search for lower electronic states, in the DFT code (164 atoms): 89 s on one H100.", "RPBE single point, with a search for lower electronic states, in the DFT code (164 atoms): 4,602 s on 32 vCPUs (Intel Xeon)."]}